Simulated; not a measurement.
{"material": "AgNbO₃/Ba₀.₅Ca₀.₅TiO₃ on AgNbO₃(001)", "family": "junctions of perovskite oxides", "design": {"substrate": "AgNbO3", "face": "001", "first": "AgNbO3", "second": "Ba0.5Ca0.5TiO3"}, "junction": "AgNbO₃/Ba₀.₅Ca₀.₅TiO₃ on AgNbO₃(001)", "structure": "perovskite", "substrate": "AgNbO₃", "face": "(001)", "method": {"program": "dft", "version": "0.2.0 for most permittivities and relaxations of superlattices", "settings": "PAW at 520 eV. Each layer is relaxed in r²SCAN as a strained bulk crystal. Its band edges are those of a dielectric-dependent hybrid, which is PBE0 with its share of exact exchange set once to the inverse of the layer's electronic permittivity in r²SCAN. r²SCAN adds the shifts from a finer k-mesh and from spin–orbit coupling. The potentials at the atoms of an r²SCAN superlattice line up the two layers, whose middles are held while the interfaces relax, and the barriers are the mean of its two interfaces'."}, "check_against_measurements": {"summary": "The barrier for holes was compared with five measured junctions (Schafranek et al., 2011; Treske et al., 2015; Baniecki et al., 2017; Kim et al., 2019; Hoffmann et al., 2026), which are too few for a verdict. Two of the five are photoemission values that their authors think 0.3 and 0.4 eV too small, and two more junctions were left out since laboratories disagree. Its mean error was 0.58 eV in a value, more than the measured values' mean size of 0.34 eV, and 0.43 eV in a change between two junctions, which beats predicting no change (0.73 eV) only through one of the five. Two barriers calculated as 1.1 eV were measured as 0.16 and 0.30 eV, and one calculated as −0.54 eV as 0.15 eV. HSE06, which hadn't been chosen beforehand, did better on the same five, with 0.37 eV in a value and 0.16 eV in a change. The barrier for electrons did worse than predicting no change, with a mean error of 1.2 eV on six junctions, whose values were derived from valence offsets and gaps, or from tunnelling fits that their authors call underestimates (Kim et al., 2017 and 2019; Cho et al., 2021). Alloys and the gaps are unchecked.", "properties": {"barrier for holes": {"bar": "missed, with too few cases, an error in a change of 0.43 eV, against a bar of 0.35 and 0.73 for predicting no change, and an error in a value of 0.58 eV, against a bar of 0.17", "least_change_taken_as_resolved": "0.75 eV"}}, "failed": {"barrier for electrons": "an error in a change of 0.83 eV, against a bar of 0.13 and 0.27 for predicting no change"}}, "warnings": "An alloy is one small ordered cell, the interfaces are undoped, and the atoms don't vibrate. Whether a layer could be grown, or would relax its strain, separate or take another structure, is untested. Each bulk layer keeps a centre of inversion, so a ferroelectric is calculated unpolarised. The superlattice's free planes can polarise. In five junctions with a titanate, barring their moves in the plane changed the r²SCAN line-up by up to 0.05 eV. Relaxed in the DFT code's r²SCAN, eleven alloys' lattice constants lay from 0.1% below to 0.8% above the interpolated ones, so an alloy's strains can be out by that much. Two B cations in equal amounts are in rock-salt order, whose gap may be far from a random alloy's. The layers share an AO plane at one interface and a BO₂ plane at the other, and the barriers are the mean of the two. Those planes leave no charge even where the cations' valences differ, so any electron gas is left out.", "definitions": "The barrier for electrons is the second layer's conduction edge less the first's, and that for holes is the first's valence edge less the second's. Of the four methods, the last is the result, and the only one that the check against measurements speaks of. The substrate only sets the lattice in the plane. Strain is positive under tension, against a lattice that in an alloy is interpolated linearly between calculated ones.", "barriers_from_the_first_layer_into_the_second_eV": {"r²SCAN": {"electrons": 0.388, "holes": 0.368}, "HSE06": {"electrons": 0.574, "holes": 0.236}, "dielectric-dependent hybrid": {"electrons": 0.578, "holes": 0.481}, "that hybrid with spin–orbit coupling": {"electrons": 0.57, "holes": 0.545}}, "calculated_alignment": "straddling (type I)", "layers": [{"material": "AgNbO₃", "is_an_ordered_model_of_an_alloy": false, "strains_along_the_cell_vectors_in_the_plane_percent": [0.0, 0.0], "principal_strains_in_the_plane_percent": [-0.0, -0.0], "strain_along_the_growth_percent": 0.13, "mean_bonds_A": {"Nb–O": 1.994}, "mean_B_O_B_angles_degrees": {"in the plane": 159.8, "across the plane": 162.0}, "electronic_permittivity_r2scan": 7.18, "share_of_exact_exchange": 0.139, "orbitals_of_the_edges_r2scan": {"valence": {"O 2p": 0.429, "Ag 4d": 0.57}, "conduction": {"Nb 4d": 0.999}}, "gap_eV": {"r²SCAN": 1.54, "HSE06": 2.551, "dielectric-dependent hybrid": 2.328, "that hybrid with spin–orbit coupling": 2.263}, "structure_before_relaxing_A": {"symbols": ["O", "O", "O", "O", "O", "O", "O", "O", "O", "O", "O", "O", "Nb", "Nb", "Nb", "Nb", "Ag", "Ag", "Ag", "Ag"], "cell": [[5.555, 0.0, 0.0], [0.0, 5.555, 0.0], [0.0, 0.0, 7.856]], "positions": [[1.249875, 1.527625, -0.196399], [4.027375, 1.249875, 0.196399], [1.527625, 4.305125, -0.196399], [4.305125, 4.027375, 0.196399], [0.277752, 0.0, 1.964], [2.499748, 2.7775, 1.964], [1.249875, 1.527625, 4.124399], [4.027375, 1.249875, 3.731601], [1.527625, 4.305125, 4.124399], [4.305125, 4.027375, 3.731601], [-0.277752, 0.0, 5.892], [3.055252, 2.7775, 5.892], [0.0, 0.0, 0.0], [2.7775, 2.7775, 0.0], [0.0, 0.0, 3.928], [2.7775, 2.7775, 3.928], [2.7775, 0.0, 1.964], [0.0, 2.7775, 1.964], [2.7775, 0.0, 5.892], [0.0, 2.7775, 5.892]]}, "structure_after_relaxing_A": {"symbols": ["O", "O", "O", "O", "O", "O", "O", "O", "O", "O", "O", "O", "Nb", "Nb", "Nb", "Nb", "Ag", "Ag", "Ag", "Ag"], "cell": [[5.555, 0.0, 0.0], [0.0, 5.555, 0.0], [0.0, 0.0, 7.865881]], "positions": [[1.192891, 1.581412, 7.648283], [3.970391, 1.196088, 0.217598], [1.584609, 4.358912, 7.648283], [4.362109, 3.973588, 0.217598], [0.306231, 0.05318, 1.96647], [2.471269, 2.83068, 1.96647], [1.192891, 1.581412, 4.150538], [3.970391, 1.196088, 3.715343], [1.584609, 4.358912, 4.150538], [4.362109, 3.973588, 3.715343], [5.248769, -0.05318, 5.899411], [3.083731, 2.72432, 5.899411], [0.0, -0.0, 0.0], [2.7775, 2.7775, 0.0], [0.0, -0.0, 3.932941], [2.7775, 2.7775, 3.932941], [2.779173, -0.045873, 1.96647], [-0.001673, 2.731627, 1.96647], [2.775827, 0.045873, 5.899411], [0.001673, 2.823373, 5.899411]]}}, {"material": "Ba₀.₅Ca₀.₅TiO₃", "is_an_ordered_model_of_an_alloy": true, "strains_along_the_cell_vectors_in_the_plane_percent": [0.54, 0.54], "principal_strains_in_the_plane_percent": [0.54, 0.54], "strain_along_the_growth_percent": 0.1, "mean_bonds_A": {"Ti–O": 1.967}, "mean_B_O_B_angles_degrees": {"in the plane": 174.6, "across the plane": 169.7}, "electronic_permittivity_r2scan": 5.85, "share_of_exact_exchange": 0.171, "orbitals_of_the_edges_r2scan": {"valence": {"O 2p": 0.988, "Ti 3d": 0.01}, "conduction": {"O 2p": 0.009, "Ti 3d": 0.991}}, "gap_eV": {"r²SCAN": 2.296, "HSE06": 3.361, "dielectric-dependent hybrid": 3.387, "that hybrid with spin–orbit coupling": 3.378}, "structure_before_relaxing_A": {"symbols": ["O", "O", "O", "O", "O", "O", "O", "O", "O", "O", "O", "O", "Ti", "Ti", "Ti", "Ti", "Ba", "Ca", "Ba", "Ca"], "cell": [[5.555, 0.0, 0.0], [0.0, 5.555, 0.0], [0.0, 0.0, 7.787656]], "positions": [[1.249875, 1.527625, -0.194705], [4.027375, 1.249875, 0.194705], [1.527625, 4.305125, -0.194705], [4.305125, 4.027375, 0.194705], [0.277731, 0.0, 1.946914], [2.499769, 2.7775, 1.946914], [1.249875, 1.527625, 4.088533], [4.027375, 1.249875, 3.699123], [1.527625, 4.305125, 4.088533], [4.305125, 4.027375, 3.699123], [-0.277731, 0.0, 5.840742], [3.055231, 2.7775, 5.840742], [0.0, 0.0, 0.0], [2.7775, 2.7775, 0.0], [0.0, 0.0, 3.893828], [2.7775, 2.7775, 3.893828], [2.7775, 0.0, 1.946914], [0.0, 2.7775, 1.946914], [2.7775, 0.0, 5.840742], [0.0, 2.7775, 5.840742]]}, "structure_after_relaxing_A": {"symbols": ["O", "O", "O", "O", "O", "O", "O", "O", "O", "O", "O", "O", "Ti", "Ti", "Ti", "Ti", "Ba", "Ca", "Ba", "Ca"], "cell": [[5.555, 0.0, 0.0], [0.0, 5.555, 0.0], [0.0, 0.0, 7.820918]], "positions": [[1.316782, 1.460725, 7.668549], [4.165534, 1.388043, 0.000607], [1.389466, 4.166957, 7.820311], [4.238218, 4.094275, 0.15237], [0.080204, 0.155815, 1.95523], [2.620699, 2.697903, 1.95523], [1.316782, 1.460725, 4.062829], [4.165534, 1.388043, 3.909852], [1.389466, 4.166957, 3.911066], [4.238218, 4.094275, 3.758089], [5.474796, -0.155815, 5.865689], [2.934301, 2.857097, 5.865689], [-0.0, 0.0, -0.0], [2.7775, 2.7775, -0.0], [-0.0, 0.0, 3.910459], [2.7775, 2.7775, 3.910459], [2.789339, -0.011909, 1.95523], [0.049497, 2.727774, 1.95523], [2.765661, 0.011909, 5.865689], [-0.049497, 2.827226, 5.865689]]}}], "superlattice": {"thicknesses_A": {"AgNbO₃": 21.6, "Ba₀.₅Ca₀.₅TiO₃": 25.4}, "atoms_held": [1, 3, 6, 8, 11, 14, 17, 20, 23, 26, 29, 31, 34, 36, 39, 42, 45, 48, 51, 53, 56, 59, 63, 66, 70, 73, 76, 79, 82, 85, 89, 92, 95, 98, 102, 105, 108, 111, 115, 118], "structure_before_relaxing_A": {"symbols": ["O", "O", "O", "O", "O", "O", "O", "O", "O", "O", "O", "O", "O", "O", "O", "O", "O", "O", "O", "O", "O", "O", "O", "O", "O", "O", "O", "O", "O", "O", "O", "O", "O", "Nb", "Nb", "Nb", "Nb", "Nb", "Nb", "Nb", "Nb", "Nb", "Nb", "Nb", "Ag", "Ag", "Ag", "Ag", "Ag", "Ag", "Ag", "Ag", "Ag", "Ag", "Ag", "O", "O", "O", "O", "O", "O", "O", "O", "O", "O", "O", "O", "O", "O", "O", "O", "O", "O", "O", "O", "O", "O", "O", "O", "O", "O", "O", "O", "O", "O", "O", "O", "O", "O", "O", "O", "O", "O", "O", "Ti", "Ti", "Ti", "Ti", "Ti", "Ti", "Ti", "Ti", "Ti", "Ti", "Ti", "Ti", "Ti", "Ba", "Ba", "Ba", "Ca", "Ca", "Ca", "Ba", "Ba", "Ba", "Ba", "Ca", "Ca", "Ca"], "cell": [[5.555, 0.0, 0.0], [0.0, 5.555, 0.0], [0.0, 0.0, 47.049156]], "positions": [[1.192891, 1.581412, 46.831558], [1.192891, 1.581412, 7.648283], [1.192891, 1.581412, 15.514164], [3.970391, 1.196088, 8.083479], [3.970391, 1.196088, 15.94936], [1.584609, 4.358912, 46.831558], [1.584609, 4.358912, 7.648283], [1.584609, 4.358912, 15.514164], [4.362109, 3.973588, 8.083479], [4.362109, 3.973588, 15.94936], [0.306231, 0.05318, 1.96647], [0.306231, 0.05318, 9.832351], [0.306231, 0.05318, 17.698232], [2.471269, 2.83068, 1.96647], [2.471269, 2.83068, 9.832351], [2.471269, 2.83068, 17.698232], [1.192891, 1.581412, 4.150538], [1.192891, 1.581412, 12.016419], [1.192891, 1.581412, 19.8823], [3.970391, 1.196088, 3.715343], [3.970391, 1.196088, 11.581224], [3.970391, 1.196088, 19.447105], [1.584609, 4.358912, 4.150538], [1.584609, 4.358912, 12.016419], [1.584609, 4.358912, 19.8823], [4.362109, 3.973588, 3.715343], [4.362109, 3.973588, 11.581224], [4.362109, 3.973588, 19.447105], [5.248769, 5.50182, 5.899411], [5.248769, 5.50182, 13.765292], [3.083731, 2.72432, 5.899411], [3.083731, 2.72432, 13.765292], [3.083731, 2.72432, 21.631173], [0.0, 0.0, -0.0], [0.0, 0.0, 7.865881], [0.0, 0.0, 15.731762], [2.7775, 2.7775, 7.865881], [2.7775, 2.7775, 15.731762], [0.0, 0.0, 3.932941], [0.0, 0.0, 11.798822], [0.0, 0.0, 19.664703], [2.7775, 2.7775, 3.932941], [2.7775, 2.7775, 11.798822], [2.7775, 2.7775, 19.664703], [2.779173, 5.509127, 1.96647], [2.779173, 5.509127, 9.832351], [2.779173, 5.509127, 17.698232], [5.553327, 2.731627, 1.96647], [5.553327, 2.731627, 9.832351], [5.553327, 2.731627, 17.698232], [2.775827, 0.045873, 5.899411], [2.775827, 0.045873, 13.765292], [0.001673, 2.823373, 5.899411], [0.001673, 2.823373, 13.765292], [0.001673, 2.823373, 21.631173], [1.316782, 1.460725, 23.434033], [1.316782, 1.460725, 31.254951], [1.316782, 1.460725, 39.075869], [4.165534, 1.388043, 23.587009], [4.165534, 1.388043, 31.407927], [4.165534, 1.388043, 39.228845], [4.165534, 1.388043, 0.000607], [1.389466, 4.166957, 23.585795], [1.389466, 4.166957, 31.406713], [1.389466, 4.166957, 39.227631], [4.238218, 4.094275, 23.738772], [4.238218, 4.094275, 31.55969], [4.238218, 4.094275, 39.380608], [4.238218, 4.094275, 0.15237], [0.080204, 0.155815, 25.541632], [0.080204, 0.155815, 33.36255], [0.080204, 0.155815, 41.183468], [2.620699, 2.697903, 25.541632], [2.620699, 2.697903, 33.36255], [2.620699, 2.697903, 41.183468], [1.316782, 1.460725, 27.649231], [1.316782, 1.460725, 35.470149], [1.316782, 1.460725, 43.291067], [4.165534, 1.388043, 27.496254], [4.165534, 1.388043, 35.317172], [4.165534, 1.388043, 43.13809], [1.389466, 4.166957, 27.497468], [1.389466, 4.166957, 35.318386], [1.389466, 4.166957, 43.139304], [4.238218, 4.094275, 27.344491], [4.238218, 4.094275, 35.165409], [4.238218, 4.094275, 42.986327], [5.474796, 5.399185, 21.631173], [5.474796, 5.399185, 29.452091], [5.474796, 5.399185, 37.273009], [5.474796, 5.399185, 45.093927], [2.934301, 2.857097, 29.452091], [2.934301, 2.857097, 37.273009], [2.934301, 2.857097, 45.093927], [0.0, 0.0, 23.586402], [0.0, 0.0, 31.40732], [0.0, 0.0, 39.228238], [2.7775, 2.7775, 23.586402], [2.7775, 2.7775, 31.40732], [2.7775, 2.7775, 39.228238], [2.7775, 2.7775, -0.0], [0.0, 0.0, 27.496861], [0.0, 0.0, 35.317779], [0.0, 0.0, 43.138697], [2.7775, 2.7775, 27.496861], [2.7775, 2.7775, 35.317779], [2.7775, 2.7775, 43.138697], [2.789339, 5.543091, 25.541632], [2.789339, 5.543091, 33.36255], [2.789339, 5.543091, 41.183468], [0.049497, 2.727774, 25.541632], [0.049497, 2.727774, 33.36255], [0.049497, 2.727774, 41.183468], [2.765661, 0.011909, 21.631173], [2.765661, 0.011909, 29.452091], [2.765661, 0.011909, 37.273009], [2.765661, 0.011909, 45.093927], [5.505503, 2.827226, 29.452091], [5.505503, 2.827226, 37.273009], [5.505503, 2.827226, 45.093927]]}, "structure_after_relaxing_A": {"symbols": ["O", "O", "O", "O", "O", "O", "O", "O", "O", "O", "O", "O", "O", "O", "O", "O", "O", "O", "O", "O", "O", "O", "O", "O", "O", "O", "O", "O", "O", "O", "O", "O", "O", "Nb", "Nb", "Nb", "Nb", "Nb", "Nb", "Nb", "Nb", "Nb", "Nb", "Nb", "Ag", "Ag", "Ag", "Ag", "Ag", "Ag", "Ag", "Ag", "Ag", "Ag", "Ag", "O", "O", "O", "O", "O", "O", "O", "O", "O", "O", "O", "O", "O", "O", "O", "O", "O", "O", "O", "O", "O", "O", "O", "O", "O", "O", "O", "O", "O", "O", "O", "O", "O", "O", "O", "O", "O", "O", "O", "Ti", "Ti", "Ti", "Ti", "Ti", "Ti", "Ti", "Ti", "Ti", "Ti", "Ti", "Ti", "Ti", "Ba", "Ba", "Ba", "Ca", "Ca", "Ca", "Ba", "Ba", "Ba", "Ba", "Ca", "Ca", "Ca"], "cell": [[5.555, 0.0, 0.0], [0.0, 5.555, 0.0], [0.0, 0.0, 47.049156]], "positions": [[1.197023, 1.539595, 46.745149], [1.192891, 1.581412, 7.648283], [1.144284, 1.60393, 15.48455], [3.970391, 1.196088, 8.083479], [3.923965, 1.133807, 15.897861], [1.383676, 4.210722, 46.903278], [1.584609, 4.358912, 7.648283], [1.625713, 4.382783, 15.543249], [4.362109, 3.973588, 8.083479], [4.400562, 3.917714, 15.957054], [0.299489, 0.114597, 1.996065], [0.306231, 0.05318, 9.832351], [0.239275, 0.139874, 17.66777], [2.475474, 2.796712, 1.972384], [2.471269, 2.83068, 9.832351], [2.508036, 2.753099, 17.67211], [1.146895, 1.591241, 4.17843], [1.192891, 1.581412, 12.016419], [1.197716, 1.58738, 19.885085], [3.922928, 1.129051, 3.725952], [3.970391, 1.196088, 11.581224], [3.931729, 1.161374, 19.529939], [1.621147, 4.375254, 4.138319], [1.584609, 4.358912, 12.016419], [1.577996, 4.365376, 19.674798], [4.40574, 3.915486, 3.69045], [4.362109, 3.973588, 11.581224], [4.356508, 3.984514, 19.4805], [5.238597, 5.488434, 5.901387], [5.248769, 5.50182, 13.765292], [3.077299, 2.733296, 5.898194], [3.083731, 2.72432, 13.765292], [2.933189, 2.844632, 21.601808], [0.054695, 0.054364, 0.078062], [0.0, 0.0, 7.865881], [0.017096, -0.176991, 15.722426], [2.7775, 2.7775, 7.865881], [2.738319, 2.589979, 15.715894], [0.024018, -0.196224, 3.969761], [0.0, 0.0, 11.798822], [0.016743, 0.118619, 19.646084], [2.731899, 2.574853, 3.912323], [2.7775, 2.7775, 11.798822], [2.813783, 2.877772, 19.635287], [2.830619, 5.432749, 1.923547], [2.779173, 5.509127, 9.832351], [2.793483, 5.467474, 17.659279], [5.526604, 2.723912, 1.878347], [5.553327, 2.731627, 9.832351], [5.556951, 2.716259, 17.709046], [2.794457, -0.0102, 5.912916], [2.775827, 0.045873, 13.765292], [-0.049733, 2.755565, 5.913246], [0.001673, 2.823373, 13.765292], [0.008324, 2.802645, 21.840707], [1.36731, 1.465001, 23.54507], [1.316782, 1.460725, 31.254951], [1.301553, 1.467832, 39.070386], [4.163625, 1.450568, 23.693117], [4.165534, 1.388043, 31.407927], [4.155765, 1.390223, 39.245886], [3.992223, 1.28185, 0.131822], [1.375645, 4.216137, 23.655221], [1.389466, 4.166957, 31.406713], [1.381731, 4.176175, 39.213888], [4.186657, 4.191915, 23.781267], [4.238218, 4.094275, 31.55969], [4.235124, 4.095968, 39.381149], [4.19481, 4.073121, 0.128043], [0.070468, 0.15221, 25.570532], [0.080204, 0.155815, 33.36255], [0.10205, 0.149697, 41.180592], [2.62946, 2.734974, 25.572287], [2.620699, 2.697903, 33.36255], [2.592782, 2.72071, 41.175747], [1.32434, 1.443965, 27.66117], [1.316782, 1.460725, 35.470149], [1.335381, 1.47809, 43.290336], [4.177048, 1.37909, 27.524834], [4.165534, 1.388043, 35.317172], [4.189716, 1.423098, 43.077338], [1.393155, 4.149516, 27.539661], [1.389466, 4.166957, 35.318386], [1.388755, 4.179991, 43.194581], [4.242445, 4.081874, 27.379114], [4.238218, 4.094275, 35.165409], [4.24688, 4.123886, 42.972869], [5.461858, 5.468416, 21.606006], [5.474169, 5.39327, 29.464048], [5.474796, 5.399185, 37.273009], [5.410351, 5.452673, 45.082486], [2.937996, 2.856836, 29.464627], [2.934301, 2.857097, 37.273009], [3.010076, 2.82975, 45.089205], [0.005504, -0.07262, 23.647547], [0.0, 0.0, 31.40732], [0.015322, -0.010816, 39.217919], [2.793526, 2.727225, 23.646712], [2.7775, 2.7775, 31.40732], [2.789008, 2.7727, 39.242021], [2.82022, 2.810598, 0.083364], [-0.015375, 0.048335, 27.527878], [0.0, 0.0, 35.317779], [-0.007026, -0.002229, 43.11628], [2.766074, 2.828449, 27.525514], [2.7775, 2.7775, 35.317779], [2.783362, 2.767742, 43.170177], [2.77783, 5.558936, 25.598615], [2.789339, 5.543091, 33.36255], [2.789551, 5.543275, 41.182866], [0.044918, 2.703247, 25.524978], [0.049497, 2.727774, 33.36255], [0.049376, 2.707853, 41.146301], [2.769483, 0.042187, 21.733335], [2.76416, 0.02308, 29.470722], [2.765661, 0.011909, 37.273009], [2.776943, 0.028194, 45.084524], [5.500593, 2.858338, 29.452045], [5.505503, 2.827226, 37.273009], [5.546936, 2.883576, 44.974744]]}}, "run_times": ["r²SCAN relaxation of a strained layer in the DFT code, 4 runs (20 atoms): 25 to 82 s each on 16 vCPUs (AMD EPYC).", "r²SCAN bands and permittivity of a strained layer in the DFT code, 2 runs (20 atoms): 60 to 204 s each on 16 vCPUs (AMD EPYC, Intel Xeon).", "r²SCAN, HSE06, dielectric-dependent hybrid and spin–orbit levels of a strained layer in the DFT code, 2 runs (20 atoms): 115 to 327 s each on 16 vCPUs (AMD EPYC).", "r²SCAN relaxation of the superlattice (120 atoms): 760 s on 16 vCPUs (Intel Xeon)."]}